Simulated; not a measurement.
{"material": "amorphous Sb₃₉Se₆₁", "family": "selector and phase-change alloys", "design": {"base": "Se", "second": "Sb", "second_percent": 39, "third": null, "third_percent": 0, "fourth": null, "fourth_percent": 0}, "nominal_atomic_percent": {"Sb": 39.0, "Se": 61.0}, "method": "One cell of this glass, which learned potentials quenched from the melt and DFT then relaxed. One cell's values scatter about the glass's. The melts were cooled under a load, which was chosen to bring six trial glasses near their measured densities. So fast a quench leaves more disorder than a real glass has, and the composition may really crystallise or unmix. VASP then calculated the cells in r²SCAN+rVV10 at one k-point, without spin. A cell counts as relaxed if no force is over 0.15 eV/Å. A learned potential proposes how the ions follow a strain or a field, and directions in which it slides are pinned. That can leave one cell's modulus a fifth too high. The moduli are Voigt's averages, an upper bound. Neighbours are counted within 0.4 Å of the sum of their covalent radii but not across four-membered rings, and their means are over the atoms. The mean bond length averages each kind of bond's median. The formation energy is from the elements' crystals and molecules, whose runs had their own cutoff and k-meshes, with no correction. The electrons' responses are plain r²SCAN's. The spectrum is of independent electrons on a finer mesh, with the empty bands raised by HSE06's shift. Tauc's line is fitted where α is 100,000 to 400,000 per cm. The index is at 1550 nm, from that spectrum alone. The index leaves out the defects' absorption, below the Tauc gap or under 0.25 eV in r²SCAN. A nearly gapless cell's index can be a fifth from the others'.", "check_against_measurements": {"summary": "Against measurements on chalcogenide films and glasses, this method's mean error, and its root-mean-square error in a change, were: density 3% low and 4% (32 cases, and 1 with no value); Young's modulus 14% low and 20% (32 cases); index 7% high and 11% (18 cases); dielectric constant κ 4% high and 24% (8 cases, and 2 with no value); Tauc gap 22% low and 29% (27 cases). Over amorphous materials of all sorts, they were 1% high and 2% for 50 bond lengths, and 1% high and 13% for 53 coordination numbers. Between like materials the Tauc gap did no better than predicting no change. There were too few cases to judge dielectric constant κ. No formation energy or thermal conductivity was compared.", "properties": {"density": {"bar": "met", "least_change_taken_as_resolved": "10%"}, "Young's modulus": {"bar": "missed, with an error in a change of 20%, against a bar of 13% and 44% for predicting no change", "least_change_taken_as_resolved": "22%"}, "refractive index": {"bar": "missed, with an error in a change of 11%, against a bar of 3.5% and 22% for predicting no change", "least_change_taken_as_resolved": "13%"}, "mean bond length": {"bar": "missed, with an error in a change of 2.7% among films, against a bar of 2% and 22% for predicting no change", "least_change_taken_as_resolved": "4%"}, "mean coordination number": {"bar": "missed, with an error in a change of 13% (15% among films), against a bar of 10% and 69% for predicting no change", "least_change_taken_as_resolved": "17%"}}, "failed": {"Tauc gap, between like materials": "an error in a change of 29%, against a bar of 9% and 24% for predicting no change"}}, "atoms_in_the_cell": {"Sb": 40, "Se": 62}, "density_g_per_cm3": 5.255, "youngs_modulus_gpa": 19.64, "mean_bond_length_angstrom": 2.668, "formation_energy_ev_per_atom": -0.181, "bulk_modulus_gpa": 17.218, "shear_modulus_gpa": 7.497, "failures": ["It gave no response to a field. Its gap in r²SCAN is under 0.25 eV, which is too narrow for a finite field."], "structure_from_the_learned_potential": {"cubic_cell_side_angstrom": 14.473, "positions_angstrom": {"Sb": [[7.908, 1.743, 14.241], [11.551, 5.485, 12.964], [11.691, 14.09, 8.197], [0.035, 13.22, 10.735], [11.729, 8.181, 2.357], [11.353, 2.29, 0.765], [4.149, 1.441, 8.865], [5.939, 7.874, 9.102], [3.284, 3.878, 5.798], [2.041, 10.736, 2.99], [5.759, 8.767, 2.306], [9.458, 1.934, 5.413], [1.633, 6.818, 3.293], [0.432, 3.961, 1.6], [2.149, 12.187, 13.841], [10.904, 13.556, 2.386], [7.038, 14.003, 3.201], [0.311, 9.499, 10.332], [7.268, 4.11, 7.821], [3.009, 0.322, 4.197], [11.951, 8.029, 8.09], [6.038, 8.292, 12.82], [8.884, 10.32, 0.009], [4.421, 7.598, 6.011], [0.715, 1.038, 7.625], [9.001, 9.939, 10.715], [4.222, 1.706, 1.056], [13.145, 11.643, 5.026], [11.346, 4.251, 7.538], [4.574, 3.154, 11.87], [5.261, 13.271, 11.959], [12.814, 10.986, 13.75], [3.154, 5.858, 14.372], [8.617, 7.662, 5.781], [11.087, 2.487, 10.846], [2.651, 6.537, 10.499], [8.917, 5.526, 1.715], [8.415, 14.259, 10.213], [5.13, 11.695, 5.813], [9.196, 11.786, 5.734]], "Se": [[6.226, 6.791, 0.654], [2.221, 4.057, 12.658], [11.315, 13.629, 5.073], [13.073, 0.904, 1.98], [9.103, 4.852, 13.655], [7.45, 13.687, 6.013], [2.974, 14.107, 7.436], [0.133, 9.002, 3.577], [7.09, 9.91, 6.457], [5.404, 6.523, 3.918], [5.023, 12.124, 3.3], [13.983, 12.916, 7.702], [7.455, 1.793, 11.667], [10.2, 0.275, 13.968], [12.043, 8.525, 14.282], [2.989, 10.053, 5.362], [8.844, 8.231, 12.758], [9.052, 8.148, 2.159], [2.272, 3.387, 8.176], [11.866, 2.899, 5.355], [11.978, 14.024, 10.823], [12.969, 2.87, 9.065], [3.131, 8.007, 12.599], [9.285, 1.707, 8.646], [2.96, 4.079, 2.202], [12.254, 11.192, 2.465], [5.758, 2.038, 6.929], [6.314, 14.231, 0.481], [1.042, 1.067, 10.265], [1.356, 2.272, 4.76], [5.784, 3.836, 14.014], [3.171, 11.781, 11.426], [12.444, 10.307, 11.177], [10.95, 8.898, 5.791], [2.196, 0.164, 1.719], [10.056, 12.026, 8.312], [3.362, 8.858, 1.375], [14.127, 9.406, 7.778], [0.724, 10.005, 13.939], [14.136, 5.191, 3.785], [8.655, 11.924, 2.728], [9.143, 1.572, 2.839], [0.06, 6.965, 10.761], [3.625, 0.777, 12.548], [0.596, 6.341, 0.432], [5.039, 5.495, 7.691], [6.332, 10.615, 0.081], [3.331, 8.609, 9.012], [9.251, 11.949, 12.331], [0.564, 12.996, 4.016], [11.518, 5.495, 1.956], [0.114, 13.731, 13.339], [13.143, 6.006, 7.017], [5.157, 1.859, 3.579], [12.819, 3.138, 13.057], [6.403, 10.162, 10.545], [8.111, 4.234, 5.361], [6.143, 6.198, 11.074], [5.968, 13.605, 9.375], [8.769, 6.929, 8.208], [2.054, 6.378, 5.983], [10.501, 5.098, 10.581]]}}, "structure_relaxed_by_dft": {"cubic_cell_side_angstrom": 14.56, "positions_angstrom": {"Sb": [[7.925, 1.724, 14.281], [11.668, 5.487, 13.037], [11.631, 14.334, 8.213], [0.015, 13.386, 10.721], [11.786, 8.166, 2.349], [11.446, 2.276, 0.731], [4.181, 1.414, 8.856], [6.018, 8.092, 9.111], [3.487, 3.93, 5.904], [2.007, 10.758, 3.016], [5.744, 8.79, 2.419], [9.344, 2.063, 5.407], [1.715, 6.868, 3.214], [0.559, 3.948, 1.603], [2.099, 12.227, 13.81], [11.022, 13.481, 2.333], [7.099, 14.032, 3.205], [0.357, 9.652, 10.367], [7.406, 4.342, 7.836], [3.127, 0.242, 4.227], [12.019, 8.053, 8.185], [6.069, 8.281, 12.977], [8.99, 10.217, 0.093], [4.35, 7.707, 6.102], [0.751, 1.09, 7.621], [9.016, 9.975, 10.913], [4.429, 1.622, 1.002], [13.265, 11.891, 5.129], [11.324, 4.274, 7.479], [4.288, 3.148, 11.814], [5.183, 13.424, 12.027], [12.854, 11.041, 13.744], [3.377, 5.712, 14.466], [8.674, 7.77, 5.816], [11.046, 2.493, 10.91], [2.864, 6.682, 10.635], [9.098, 5.414, 1.829], [8.404, 14.222, 10.372], [5.197, 11.823, 5.869], [9.278, 11.843, 5.765]], "Se": [[6.241, 6.82, 0.732], [2.06, 4.183, 12.697], [11.371, 13.795, 4.982], [13.116, 0.732, 1.859], [9.248, 4.867, 13.833], [7.485, 13.786, 5.894], [2.94, 14.141, 7.454], [0.174, 8.985, 3.655], [7.158, 10.063, 6.517], [5.377, 6.614, 3.972], [5.09, 12.209, 3.329], [13.946, 13.117, 7.696], [7.118, 1.547, 11.834], [10.161, 0.458, 13.868], [11.974, 8.581, 14.333], [3.059, 10.182, 5.401], [8.832, 8.175, 12.9], [9.095, 8.042, 2.269], [2.374, 3.415, 8.229], [11.777, 2.962, 5.258], [12.014, 14.158, 10.836], [12.827, 2.726, 8.968], [3.375, 8.239, 12.71], [9.243, 1.637, 8.898], [3.168, 4.092, 2.101], [12.4, 11.261, 2.518], [5.816, 2.145, 6.994], [6.509, 14.149, 0.533], [1.025, 1.15, 10.28], [1.654, 2.336, 4.739], [5.648, 4.14, 13.72], [3.057, 11.993, 11.368], [12.54, 10.4, 11.171], [11.015, 8.952, 5.871], [2.401, 0.195, 1.681], [9.891, 12.266, 8.404], [3.372, 8.959, 1.411], [14.193, 9.413, 7.85], [0.679, 10.039, 13.962], [14.419, 5.109, 3.823], [8.625, 11.906, 2.808], [9.064, 1.441, 2.889], [0.303, 7.163, 11.041], [3.509, 0.793, 12.774], [0.696, 6.345, 0.549], [5.15, 5.646, 7.879], [6.345, 10.488, 14.549], [3.385, 8.681, 8.99], [9.461, 11.888, 12.573], [0.591, 13.158, 3.997], [11.661, 5.479, 2.194], [0.025, 13.756, 13.346], [13.173, 6.014, 7.098], [5.427, 1.683, 3.58], [12.916, 3.127, 13.227], [6.356, 10.176, 10.956], [8.068, 4.406, 5.299], [6.163, 6.375, 11.075], [5.974, 13.612, 9.463], [8.817, 6.922, 8.213], [2.1, 6.366, 6.019], [10.625, 5.161, 10.669]]}}, "run_times": ["melt and quench on a learned NEP in LAMMPS, and an anneal on PET-MAD-S 1.6, 6 runs (98 to 102 atoms): 840 to 1,170 s each on 4 vCPUs (AMD EPYC).", "r²SCAN+rVV10 relaxation in VASP, 5 runs (98 to 102 atoms): 465 to 1,906 s each on 16 vCPUs (AMD EPYC).", "r²SCAN response to a field in VASP, 2 runs (98 to 102 atoms): 1,559 to 2,605 s each on 16 vCPUs (AMD EPYC, Intel Xeon).", "r²SCAN+rVV10 force constants in VASP, 2 runs (98 to 102 atoms): 372 to 400 s each on 16 vCPUs (AMD EPYC, Intel Xeon).", "r²SCAN+rVV10 elastic constants in VASP, 5 runs (98 to 102 atoms): 794 to 1,509 s each on 16 vCPUs (AMD EPYC).", "HSE06 levels in VASP, 4 runs (98 to 102 atoms): 148 to 267 s each on 16 vCPUs (AMD EPYC).", "r²SCAN optical spectrum in VASP, 4 runs (98 to 102 atoms): 408 to 550 s each on 16 vCPUs (AMD EPYC).", "r²SCAN response to a field in VASP, with no result, 2 runs: 113 to 163 s each on 16 vCPUs (AMD EPYC)."]}